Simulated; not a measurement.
{"formula": "BiCuS", "space_group": "P1", "property": "Seebeck coefficient against doping and temperature", "of": {"carriers": "electrons"}, "method": {"name": "Boltzmann equation at a constant relaxation time, on HSE06's bands with spin–orbit coupling, as our own script fitted them to its levels and r²SCAN's", "program": "The DFT code and BoltzTraP2 26.3.1", "known_error": "In our tests on five undoped semimetals at 300 K, it had the wrong sign in two, and missed the measured coefficients by 8 to 79 μV/K, while it gave another, Fe₂VAl, a false gap of about 1 eV. In later tests with the DFT code on ScAs and WSi₂, whose bands overlap by over 1 eV, it had the right signs, and missed their small coefficients by up to 7 μV/K. Our only test on a doped crystal whose bands overlap by over 0.1 eV in r²SCAN was Cu₃SbSe₄, which is really a semiconductor, and there it missed measured coefficients by up to 370 μV/K."}, "notes": ["BoltzTraP2 interpolated the bands from 672 k-points that symmetry leaves distinct, and misses further points near the edges by about 11 meV.", "Each mass is that of one parabolic band with as many electrons and the same conductivity or Seebeck coefficient. Those are of the electrons alone, and count the undoped crystal's own among them.", "The values without an axis are for grains of all orientations side by side. In so low a symmetry the axes are the conductivity's principal ones, which are found anew at each doping and temperature.", "While one sign of carrier conducts, the coefficient depends on how the relaxation time changes with energy, and not on its length. The second set of values has scattering in proportion to the density of states, which in doped crystals missed measurements by more, nearly always falling short, and sometimes had the wrong sign. Among undoped semimetals it had the measured sign in CoSi, NbP, NbAs, TaAs and ScAs, but on r²SCAN's bands not in Fe₂VAl.", "Doping only moves the Fermi level in the static crystal's bands, which is crude at 10²¹ per cm³. Phonon drag and polarons are left out, and whether the crystal can be so doped or so heated isn't calculated.", "The remaining notes are on the crystal's structure and ground state.", "r²SCAN puts Cu's and Ag's filled d levels too high, so such a compound's gap is typically 0.6 to 1.1 eV too narrow, and can close."], "caution": "Some of these results are doubtful; see the notes after them.", "structure": {"cell": {"a": 4.073, "b": 5.818, "c": 6.306, "alpha": 82.97, "beta": 90.94, "gamma": 75.44}, "sites": [["Bi", "1a", 0, 0, 0], ["Bi", "1a", 0.4643, 0.0739, 0.6378], ["Cu", "1a", 0.3415, 0.5034, 0.2399], ["Cu", "1a", 0.8415, 0.5571, 0.7439], ["S", "1a", 0.3313, 0.5657, 0.5884], ["S", "1a", 0.86, 0.4411, 0.1035]], "relaxed_in": "r²SCAN", "starting_structure": "a calculated one from the Alexandria database"}, "values": {"net_doping_per_cm3": [1e+18, 1e+19, 1e+20, 1e+21], "seebeck_coefficient_microvolt_per_K": {"300 K": [14, 13, -1, -22], "600 K": [15, 13, -4, -42], "900 K": [9, 8, -6, -56]}, "seebeck_coefficient_with_scattering_by_density_of_states_microvolt_per_K": {"300 K": [-21, -22, -29, -1], "600 K": [-30, -30, -35, -13], "900 K": [-34, -34, -37, -23]}, "seebeck_coefficient_by_axis_microvolt_per_K": {"best conducting": {"300 K": [-39, -40, -42, -23], "600 K": [-71, -73, -77, -44], "900 K": [-92, -93, -97, -61]}, "second": {"300 K": [87, 89, 92, -11], "600 K": [129, 131, 136, -30], "900 K": [142, 144, 149, -38]}, "third": {"300 K": [29, 28, 17, -30], "600 K": [30, 29, 17, -44], "900 K": [28, 27, 18, -29]}}, "conductivity_over_relaxation_time_1e18_per_ohm_m_s": {"300 K": [22, 22, 22, 58], "600 K": [26, 26, 26, 57], "900 K": [32, 32, 32, 56]}, "conductivity_over_relaxation_time_by_axis_1e18_per_ohm_m_s": {"best conducting": {"300 K": [33, 34, 39, 140], "600 K": [39, 40, 45, 140], "900 K": [48, 48, 54, 130]}, "second": {"300 K": [23, 22, 16, 18], "600 K": [28, 27, 22, 18], "900 K": [34, 34, 29, 18]}, "third": {"300 K": [10, 10, 9.5, 16], "600 K": [12, 12, 11, 16], "900 K": [14, 14, 13, 17]}}, "undoped_seebeck_coefficient_microvolt_per_K": {"300 K": 15, "600 K": 15, "900 K": 9}, "undoped_seebeck_coefficient_with_scattering_by_density_of_states_microvolt_per_K": {"300 K": -21, "600 K": -30, "900 K": -33}, "undoped_seebeck_coefficient_by_axis_microvolt_per_K": {"best conducting": {"300 K": -39, "600 K": -71, "900 K": -92}, "second": {"300 K": 87, "600 K": 129, "900 K": 142}, "third": {"300 K": 29, "600 K": 31, "900 K": 28}}, "undoped_conductivity_over_relaxation_time_1e18_per_ohm_m_s": {"300 K": 22, "600 K": 26, "900 K": 32}, "undoped_conductivity_over_relaxation_time_by_axis_1e18_per_ohm_m_s": {"best conducting": {"300 K": 33, "600 K": 39, "900 K": 48}, "second": {"300 K": 23, "600 K": 28, "900 K": 34}, "third": {"300 K": 11, "600 K": 12, "900 K": 14}}, "undoped_carriers_of_each_sign_per_cm3": {"300 K": 1.4e+20, "600 K": 1.8e+20, "900 K": 2.5e+20}, "fermi_level_above_the_conduction_band_bottom_eV": {"300 K": [0.15, 0.15, 0.17, 0.45], "600 K": [0.16, 0.16, 0.18, 0.44], "900 K": [0.17, 0.17, 0.19, 0.43]}, "conductivity_mass_in_electron_masses": {"300 K": [0.33, 0.33, 0.34, 0.49], "600 K": [0.36, 0.36, 0.37, 0.5], "900 K": [0.4, 0.4, 0.41, 0.52]}, "seebeck_mass_in_electron_masses": {"300 K": [0.63, 0.63, 0.64, 0.74], "600 K": [0.67, 0.67, 0.68, 0.73], "900 K": [0.7, 0.7, 0.7, 0.72]}, "highest_power_factor_over_relaxation_time_1e10_W_per_m_K2_s": {"300 K": 3.8, "600 K": 11, "900 K": 17}, "doping_at_that_power_factor_per_cm3": {"300 K": 5e+20, "600 K": 8e+20, "900 K": 1e+21}, "seebeck_coefficient_at_that_power_factor_microvolt_per_K": {"300 K": -33, "600 K": -48, "900 K": -56}, "overlap_of_these_bands_eV": 0.26}, "ground_state": {"method": "r²SCAN", "program": "dft", "energy_above_hull_meV_per_atom": 75, "magnetic_order": "none"}, "notes_on_the_results": {"notes": ["The bands are r²SCAN's, corrected by a fit to HSE06's own levels at 90 k-points. Near the edges the fit misses a point that is left out of it by about 25 meV, on average.", "The bands have an overlap of 0.26 eV, against an overlap of 0.45 eV in r²SCAN with spin–orbit coupling. A narrow gap or an overlap can change much with the method, and these results with it.", "Within 0.3 eV of their bottom, the conduction bands have minima at a point near k = (−0.16, 0.44, 0.07) (2 valleys, in one spin–orbit branch), at a point near k = (0.32, 0.61, 0) (2 valleys, in one spin–orbit branch, 0.03 eV higher) and at a point near k = (0.04, 0.54, 0.33) (2 valleys, in one spin–orbit branch, 0.25 eV higher). Here k is in the reciprocal axes of the conventional cell. Near the valence band's top the fit misses one of HSE06's own levels by 51 meV. Near the conduction band's bottom the fit misses one of HSE06's own levels by 29 meV, so a valley there may be only the fit's, and the electrons' masses and coefficients may be well off. Valleys with a barrier of under 15 meV between them count as one. Where the coupling parts the spins, a valley that is named for a point may lie beside it.", "If the real crystal has a gap, even HSE06 may leave it too narrow or closed, since the structure was relaxed without one, which can move the bonds that set it.", "The undoped crystal's own electrons and holes change the coefficient by 10 μV/K or more up to 10²⁰ per cm³ at 300 K, up to 10²⁰ at 600 K and up to 10²⁰ at 900 K, and the second set's often at heavier doping and lower temperature too. Those values, of which some even have their sign reversed, hang on the overlap, and on giving electrons and holes the same relaxation time.", "The undoped values hang on the overlap, and the coefficient above all on the assumption that electrons and holes have the same relaxation time. At 300, 600 and 900 K the two sets disagree even in its sign, so the bands alone don't settle it.", "The highest power factor is sought among the dopings of 10¹⁷ to 10²¹ per cm³ that give the coefficient the carriers' own sign, and leave the Fermi level within 0.5 eV of the overlap. At 900 K it is still rising at one of those limits. At 300, 600 and 900 K its coefficient is under 100 μV/K in size, so the carriers' own conduction of heat would leave a poor thermoelectric.", "The remaining notes are on the crystal's structure and ground state.", "Spin–orbit coupling takes the ground state's density of states at the Fermi level from 0.09 to 0.19 per eV per atom."]}, "run_times": {"this_property": ["r²SCAN+SOC single point with band energies, 8 runs (6 atoms, 360 k-points): from 29 s (bands at 22 k-points) to 60 s (bands at 159 k-points) on 16 vCPUs (AMD EPYC), summing to 6.3 min.", "Gaussian-process model of a hybrid's correction to the bands, 5 runs: 2 s each on 4 vCPUs (AMD EPYC), summing to 10 s.", "HSE06+SOC single point with band energies, 4 runs (6 atoms, 40 k-points, light settings): from 79 s to 86 s (both of those: bands at 16 k-points) on 16 vCPUs (AMD EPYC), summing to 5.4 min.", "BoltzTraP2, band interpolation and Boltzmann transport (6 atoms, 10 bands, 672 irreducible k-points): 11 s on 4 vCPUs (AMD EPYC).", "BoltzTraP2, band interpolation and search for valleys (6 atoms, 10 bands, 672 irreducible k-points): 8 s on 4 vCPUs (AMD EPYC).", "Together these used 3.2 vCPU-hours."]}}